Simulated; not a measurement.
{"formula": "SrCrO4", "space_group": "I4_1/a", "property": "point defect", "of": {"defect": "interstitial O"}, "method": {"name": "r²SCAN supercell at one k-point, searched from several starting structures in PBEsol, corrected for its size, and set against HSE06's band edges", "program": "VASP 6.6.1, with our DFT code for the band edges and the permittivity, and pydefect 0.10.1 for the correction"}, "notes": ["Charges from +2 to −2 were calculated, in a supercell of 60 atoms whose images lie 10.3 Å apart. There, at one mean-value k-point, away from Γ, VASP relaxed 17 defect structures with PBEsol, and then, with r²SCAN, the best at each charge that the defect held. A relaxation stops, often at its first step in the second functional, once it is predicted to gain under 4 meV more in the first or 8 meV in the second, and that gain is counted. One that runs out of steps may have up to 50 meV left. The size correction (after Kumagai and Oba) uses a static permittivity of 8.1 to 12.0 by axis.", "O₂ is taken as no richer than at 1000 K and 1 bar, and all else is at 0 K.", "The remaining notes are on the crystal's structure and ground state.", "In a chromate or an alkali metal's vanadate, the gap in r²SCAN can be too wide, as four were by 15 to 23% in our tests."], "structure": {"origin_choice": 2, "cell": {"a": 5.189, "c": 12.325}, "sites": [["Sr", "4a", 0, 0.25, 0.125], ["Cr", "4b", 0, 0.25, 0.625], ["O", "16f", 0.1067, 0.0101, 0.6995]], "relaxed_in": "r²SCAN", "starting_structure": "a calculated one from the Open Quantum Materials Database"}, "values": {"host_band_gap_eV": 3.85, "stable_charges": [2, 0, -2], "further_charges_may_be_stable": true, "transition_levels": [{"charges": "+2/0", "above_valence_band_eV": null, "below_conduction_band_eV": null}, {"charges": "0/-2", "above_valence_band_eV": 3.3, "below_conduction_band_eV": 0.55}], "formation_energy_with_fermi_level_at_valence_band_top_eV": {"+2": null, "+1": 1.63, "0": 2.74, "-1": 6.1, "-2": 9.34}, "formation_energy_with_fermi_level_in_mid_gap_eV": 2.74, "growth_for_these_energies": {"favours_the_defect": "most", "chemical_potentials_from_elements_at_0_K_eV": {"O": -1.1}, "in_equilibrium_with": ["O₂ gas at 1000 K and 1 bar"]}, "opposite_growth": {"chemical_potentials_from_elements_at_0_K_eV": {"O": -1.75}, "in_equilibrium_with": ["solid Sr₃Cr₂O₈ from the Materials Project", "solid Cr₂O₃ from the Materials Project"], "adds_to_formation_energy_eV": 0.65}, "unpaired_electrons": {"+2": 2, "0": 0, "-2": 0}}, "ground_state": {"method": "r²SCAN", "program": "our DFT code", "energy_above_hull_meV_per_atom": 14, "magnetic_order": "none"}, "notes_on_the_results": {"notes": ["Aligned by the mean electrostatic potential, HSE06's valence-band top lies 0.68 eV below r²SCAN's, and its conduction-band bottom 0.47 eV above r²SCAN's, whose gap is 2.70 eV with the supercell's settings. Unless it is said below, a deep level stays put while those edges move, so its depth changes by that edge's shift.", "The level (0/−2) takes more than one electron at once, but there the charge −1 lies 0.07 eV higher, so near that a negative U isn't shown.", "At a charge of −2, it has 1 Cr at 1.78 Å and 2 Sr at 2.50 to 2.55 Å, and 2 O atoms have moved 0.8 Å away from it. At a charge of 0, it has 1 O at 1.48 Å and 1 Cr at 1.81 Å. At a charge of +2, with two unpaired electrons and 92% of the atoms' spin on two O, it has 1 O at 1.22 Å, and one Cr atom has moved 1.3 Å away from it.", "From its element at 0 K, whatever else that would form, it costs 1.10 eV less.", "Where this defect's charge is +2, an atom has left its site, or a carrier lies some way off, so the defect has no clear centre. The size correction's point charge is then put at whichever of several places, among the defect's parts, makes the correction largest. One point charge describes so extended a defect only roughly, so that energy and its levels are less sure.", "By this method, the last electron at a charge of −2 is bound hardly more deeply, if at all, than one that traps itself in the perfect crystal, which gains 0.63 eV with its self-interaction avoided. So it may belong or pass to the host, and that charge may not be stable. Each charge's spin was chosen at a k-point that splits degenerate levels, and in PBEsol unless another came close there, so a higher one may be the true one. Only its likeliest places were calculated, so a lower one may have been missed. Only the nearest neighbours are listed, so longer bonds may be left out. In such a compound of Cr, HSE06's gap may be too wide as well as too narrow, and the levels' depths err with it. The edges' error also passes into the formation energies of charged states, and of those with a shallow or localised carrier.", "At one or more charges, the potentials at the distant atoms, on which the correction for the supercell's size is aligned, disagree among themselves. So that correction is unusually uncertain there, and the values that it's likeliest to spoil aren't given.", "The remaining notes are on the crystal's structure and ground state.", "The crystal lies 14 meV per atom above another structure of this formula, a measured one (COD 9014695) in space group P2_1/c."], "on_the_method": {"known_error": "This sort of defect wasn't checked systematically, but donors' levels deeper than 0.1 eV were 0.4 eV from measured ones on average, and anion vacancies' 0.6 eV; formation energies were 0.5 eV off for Schottky and Frenkel pairs, nearly all in halides, and a like calculation of neutral oxygen vacancies was 0.8 eV off."}}, "run_times": {"this_property": ["Our DFT code, r²SCAN single point (12 atoms, 75 k-points): 6 s on 4 vCPUs (Intel Xeon 6975P-C).", "Our DFT code, HSE06 single point with band energies (12 atoms, 75 k-points, bands at 2 k-points): 30 s on 16 vCPUs (Intel Xeon).", "Our DFT code, r²SCAN single point with band energies (12 atoms, 128 k-points, bands at 4 k-points): 11 s on 4 vCPUs (Intel Xeon).", "Our DFT code, r²SCAN DFPT Γ-point phonons, permittivity and Born charges with their ground state (12 atoms, 128 k-points, further k-points of its own for the field's response): 23 s on 16 vCPUs (AMD EPYC).", "pydefect, finite-size charge corrections, 25 runs: 2 to 3 s each on 4 vCPUs, summing to 60 s.", "Its runs, timed or not, include those on the perfect crystal, and any on an element, but not those behind its hull of competing phases."]}}